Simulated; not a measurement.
{"formula": "MnAs2", "space_group": "Pnnm", "property": "magnetic ground state among collinear orders", "method": {"name": "r²SCAN", "program": "dft", "known_error": "On metals of V to Ni other than oxides and halides in our tests, it told rightly whether a magnet has a net moment or is an antiferromagnet in 82 of 96, made strong magnets' net moments 14% too large on average, and gave moments to 13 of 22 that have no magnetic order. Its competing phases and elements may have used one too. Put on one zero, their energies agreed within 0.13 meV per atom in nine of ten, but about one magnetic run in fifty ended in another state."}, "notes": ["The moments are spins alone, and a site's is that within a sphere whose radius is about 0.4 of its atom's shortest bond.", "Plain r²SCAN's moments in the antiferromagnetic metals that we tested were about right where the measured ones are large, but 1 to 2 μB too high where those are about 2 μB or less. Plain r²SCAN also gives moments, small or large, to many metals that have no magnetic order.", "r²SCAN's large moments on Mn made several metals' volumes over 5% too large in our tests."], "caution": "Some of these results are doubtful; see the notes after them.", "values": {"magnetic_order": "antiferromagnetic", "kind_of_order_is_decided_in_this_method": true, "net_moment_μB_per_formula_unit": 0.0, "site_moments_μB": {"Mn": [3.26, -3.26, 3.24, -3.24], "As": [0.16, -0.16, 0.05, -0.05]}, "list_of_orders": [{"order": "the ground state's order (spins opposed in none of the Mn–Mn pairs at 3.52 Å, half at 4.38 Å and all at 6.18 Å)", "energy_meV_per_magnetic_atom": -45}, {"order": "spins opposed in all of the Mn–Mn pairs at 3.52 Å, half at 4.38 Å and all at 6.18 Å", "energy_meV_per_magnetic_atom": -28}, {"order": "spins opposed in none of the Mn–Mn pairs at 3.52 Å, half at 4.38 Å and none at 6.18 Å", "energy_meV_per_magnetic_atom": -12.6}, {"order": "parallel spins", "energy_meV_per_magnetic_atom": 0}]}, "structure": {"cell": {"a": 5.108, "b": 6.181, "c": 3.516}, "sites": [["Mn", "2a", 0, 0, 0], ["As", "4g", 0.1834, 0.3756, 0]], "relaxed_in": "r²SCAN", "starting_structure": "a calculated one from the Open Quantum Materials Database"}, "ground_state": {"method": "r²SCAN", "program": "dft", "energy_above_hull_meV_per_atom": 21}, "notes_on_the_results": {"notes": ["By their coarse meshes of k-points, the list's energies can be several meV off.", "The crystal's relaxation moved far from the starting structure.", "Spins are parallel out to 3.52 Å, and opposed in half of the Mn–Mn pairs at 4.38 Å and in all at 5.11 Å. The spins form alternating (110) layers, 3.9 Å apart.", "This is the lowest state found from 30 collinear starts. The list's distances and energies, per Mn, are from rougher runs with fewer k-points, on one structure close to the final one. With the two compared states relaxed and with the full k-points, this state lies 34 meV per Mn below parallel spins. The list leaves out further states, from +39 up.", "In its magnetic order, a distortion strains the crystal by up to 0.3%, which is averaged out in the structure that is given."]}}